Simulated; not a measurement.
{"formula": "Hf2PdSi2", "space_group": "P4/mbm", "property": "orbital make-up of the electronic states", "method": {"name": "r²SCAN, with Löwdin's projections of the states", "program": "our DFT code", "known_error": "In our tests on 61 crystals, our DFT code and VASP agreed within 0.05 eV on a centre and 1 point on a share nine times in ten, but another choice of orbitals often changes a share by 10 to 60% of itself, and typically moves a centre by 0.1 eV, or by 0.3 for an early metal's d and 0.7 for a metal's p."}, "notes": ["Our DFT code projects the states on free atoms' orbitals, made orthogonal by Löwdin's method, and our own script averages over energy, so counts and shares are approximate.", "A shell's centre is the mean energy of the middle 80% of its filled states, over all its element's atoms, and its marks are the means around their 10% and 90% points. Its count includes its share of the bonds, so a formally empty shell has one too.", "Energies are from the Fermi level, and states are counted down to −12 eV, or −17 for Hf 5d and Si 3p. A shell may have gaps between its marks, so its centre is a mean and needn't be a level. Weight in a distant band can pull a mark far out, and the centre too.", "Densities of states are of both spins, and are converged to about 5%, except beside narrow peaks and in dips. Those at the Fermi level are averaged over about 0.1 eV, so beside a steep edge they take in its tail.", "The rest of the states lies in shells that aren't named, such as most elements' outer s, or in no orbital, as between the atoms. Most metals' empty p shells aren't projected on, so their neighbours' counts and shares take in part of that weight.", "These states are calculated without spin–orbit coupling, which would split Hf 5d."], "structure": {"cell": {"a": 6.405, "c": 4.003}, "sites": [["Hf", "4g", 0.1724, 0.6724, 0], ["Pd", "2b", 0, 0, 0.5], ["Si", "4h", 0.3708, 0.8708, 0.5]], "relaxed_in": "r²SCAN", "starting_structure": "a calculated one from the Alexandria database"}, "values": {"filled_shells": {"Hf 5d": {"electrons_per_atom": 3.2, "centre_eV": -2.96, "lower_mark_eV": -7.4, "upper_mark_eV": -0.7}, "Pd 4d": {"electrons_per_atom": 9.2, "centre_eV": -4.25, "lower_mark_eV": -5.9, "upper_mark_eV": -2.3}, "Si 3p": {"electrons_per_atom": 2.9, "centre_eV": -4.24, "lower_mark_eV": -7.6, "upper_mark_eV": -1.6}}, "states_at_the_fermi_level_per_eV_per_atom": 0.35, "mean_states_per_eV_per_atom_in_ranges_from_the_fermi_level": {"−1.5 to 0 eV": 0.43, "−0.3 to 0 eV": 0.21, "0 to 0.3 eV": 0.41, "0 to 1.5 eV": 0.5}, "shares_at_the_fermi_level_percent": {"Hf 5d": 70, "Pd 4d": 13, "Si 3p": 10, "the rest": 7}, "states_at_the_fermi_level_per_eV_per_atom_of_its_element": {"Hf 5d": 0.6, "Pd 4d": 0.23, "Si 3p": 0.089}}, "ground_state": {"method": "r²SCAN", "program": "our DFT code", "energy_above_hull_meV_per_atom": 53, "magnetic_order": "none"}, "notes_on_the_results": {"notes": ["Within 1.5 eV of the Fermi level the density of states, per eV and atom and averaged over about 0.1 eV, is highest (0.70) at −0.75 eV. Within 1.5 eV of the Fermi level it is lowest (0.15) at −0.30 eV."]}, "run_times": {"this_property": ["Our DFT code, r²SCAN single point with density of states (10 atoms, 324 k-points, 1,600-point k-mesh for the density of states): 32 s on 16 vCPUs (Intel Xeon)."]}}